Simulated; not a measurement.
{"formula": "Cs2NaGdCl6", "space_group": "Fm-3m", "property": "Bader charges", "method": {"name": "r²SCAN+rVV10, with Bader's analysis of the density", "program": "our DFT code", "known_error": "In our tests on over 100 crystals, our DFT code's and VASP's mean charges of an element differed by 0.01 e in the median, and by about 0.3 e at most, in perchlorates, where our DFT code's match a calculation with all the electrons."}, "notes": ["A Bader charge is not an oxidation state: in a salt it's usually smaller, and in an alloy it also counts how the atoms share the space.", "Our own script averages the atoms' charges, and gives any maximum of the density on a bond between two like atoms of a non-metal or metalloid to those atoms.", "The remaining notes are on the crystal's structure and ground state.", "The gap of a halide in r²SCAN+rVV10 is typically 25 to 35% too narrow, by our tests.", "r²SCAN+rVV10 can choose the wrong magnetic order, or give one to a crystal that really has none."], "caution": "The crystal's structure or ground state is in some doubt; see the notes after the results.", "structure": {"cell": {"a": 10.692}, "sites": [["Cs", "8c", 0.25, 0.25, 0.25], ["Na", "4a", 0, 0, 0], ["Gd", "4b", 0.5, 0.5, 0.5], ["Cl", "24e", 0.2525, 0, 0]], "relaxed_in": "r²SCAN+rVV10", "starting_structure": "a calculated one from the Materials Project"}, "values": {"mean_charges_e": {"Cs": 0.89, "Na": 0.88, "Gd": 2.09, "Cl": -0.79}, "mean_basin_volumes_Å3": {"Cs": 39.0, "Na": 8.5, "Gd": 15.7, "Cl": 33.9}}, "ground_state": {"method": "r²SCAN+rVV10", "program": "our DFT code", "energy_above_hull_meV_per_atom": 0, "magnetic_order": "ferromagnetic", "kind_of_order_is_decided_in_this_method": false}, "notes_on_the_results": {"notes": ["The remaining notes are on the crystal's structure and ground state.", "The magnetic order is undecided, since the lowest states are too close to rank with confidence. The spins lie 7.6 Å or more apart and hardly couple, so they would be paramagnetic at all but the lowest temperatures."]}, "run_times": {"this_property": ["Our DFT code, r²SCAN+rVV10 single point with Bader charges (10 atoms, 128 k-points, spin-polarised): 73 s on 4 vCPUs (Intel Xeon)."]}}